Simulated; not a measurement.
{"material": "amorphous Fe₆₁Ta₂₀Cr₁₉", "nominal_atomic_percent": {"Cr": 19.0, "Fe": 61.0, "Ta": 20.0}, "how_its_cells_were_made": "The learned potential PET-OMat-S 1.0 cooled 4 melts of about 100 atoms (starting temperature 1700 to 1800 K) at 13 to 14 K/ps, with its pressure corrected to DFT's, to 45% of their starting temperature, and then to 300 K in a few ps. VASP, in r²SCAN at one k-point, with collinear spin from a ferromagnetic start, then relaxed each glass's atoms and volume at 0 K. So fast a quench leaves more disorder than a real glass has, and the composition may really crystallise or unmix.", "cell": "Number 4 of 4. One cell's values scatter about the glass's.", "atoms_in_the_cell": {"Cr": 19, "Fe": 61, "Ta": 20}, "structure": {"method": "A learned potential's quench, relaxed in r²SCAN by VASP.", "cubic_cell_side_angstrom": 11.009, "positions_angstrom": {"Cr": [[0.33, 2.77, 0.05], [4.62, 6.33, 6.11], [1.49, 9.79, 3.8], [2.93, 5.48, 1.6], [5.37, 8.84, 2.78], [2.41, 1.25, 7.21], [10.69, 8.82, 5.5], [2.22, 7.56, 5.11], [8.06, 3.52, 3.98], [10.96, 6.11, 5.28], [4.92, 7.63, 9.71], [4.18, 5.22, 10.6], [9.03, 6.82, 1.74], [6.95, 6.05, 10.95], [0.05, 1.91, 7.08], [5.78, 8.42, 6.96], [3.16, 5.9, 8.54], [9.15, 10.91, 6.17], [5.16, 0.56, 4.04]], "Fe": [[2.13, 9.79, 6.23], [8.7, 2.63, 10.91], [5.43, 9.86, 9.11], [7.3, 10.52, 7.78], [1.2, 9.26, 1.34], [5.81, 5.51, 8.53], [4.07, 4.44, 4.55], [9.6, 9.17, 8.03], [9.94, 4.83, 0.35], [6.48, 5.31, 4.35], [7.2, 2.26, 1.75], [3.47, 8.08, 7.53], [5.67, 1.51, 7.96], [6.83, 6.79, 2.5], [0.41, 0.52, 5.24], [2.71, 9.9, 8.81], [7.19, 6.34, 6.6], [8.15, 8.54, 6.14], [0.01, 7.77, 3.25], [4.37, 2.21, 5.69], [10.84, 4.29, 6.85], [8.78, 2.6, 6.74], [6.43, 3.65, 10.76], [6.83, 1.32, 5.9], [2.8, 0.64, 4.7], [9.87, 8.97, 1.15], [10.57, 0.56, 0.53], [0.62, 6.5, 1.45], [6.32, 10.85, 2.14], [1.04, 3.86, 2.09], [3.22, 2.63, 3.08], [10.22, 5.02, 3.12], [8.5, 0.13, 1.26], [8.8, 4.82, 5.78], [9.8, 2.5, 2.1], [4.76, 3.35, 9.13], [1.79, 5.62, 3.67], [10.49, 10.59, 2.82], [8.74, 9.84, 10.18], [1.37, 5.04, 10.67], [8.73, 6.79, 4.41], [8.03, 4.53, 1.78], [10.36, 2.95, 4.68], [3.46, 10.53, 2.66], [0.87, 1.64, 3.17], [6.37, 7.7, 4.67], [4.08, 9.03, 4.76], [0.43, 10.58, 7.51], [2.05, 5.51, 6.41], [4.77, 7.17, 1.12], [0.26, 5.58, 8.68], [5.84, 2.75, 3.84], [10.26, 3.29, 9.06], [6.61, 10.06, 5.08], [4.38, 6.62, 3.58], [7.45, 2.7, 8.76], [9.58, 6.87, 7.2], [3.83, 4.02, 7.06], [2.94, 3.16, 0.32], [1.07, 1.12, 9.39], [2.79, 7.96, 2.44]], "Ta": [[10.02, 7.22, 10.11], [7.04, 8.79, 0.55], [3.73, 1.09, 9.61], [2.04, 0.78, 1.02], [9.44, 0.83, 8.98], [8.32, 9.16, 3.35], [6.34, 3.83, 6.53], [0.95, 7.87, 7.78], [1.84, 3.18, 5.32], [7.5, 7.87, 8.79], [4.16, 9.81, 0.37], [8.3, 0.96, 3.79], [4.53, 10.7, 6.75], [5.35, 4.51, 2.03], [8.47, 4.98, 8.64], [2.28, 7.53, 10.58], [4.74, 1.66, 1.25], [6.66, 0.68, 10.42], [1.91, 3.46, 8.61], [0.41, 9.77, 9.96]]}}, "density": {"method": "The volume that VASP's r²SCAN gave after the learned potential's quench.", "known_error": "Against 31 measured amorphous metals it was 3% high on average, and its root-mean-square error in a change was 9%.", "g_per_cm3": 9.97}}